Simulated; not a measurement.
{"series": "BI* + H* → HI* + B*, on the clean faces of conductors", "what_changes": "the face", "about": "These values are gathered from the members' own records, and the series may have further members that aren't given here. A pair of members is compared in the methods that have both. The methods disagree on it if two put it in opposite orders, each by more than any stated margin, and it's otherwise too close to tell if one is within that margin. Signs are counted likewise. A percentage is null where the mean size is within the margin. Agreement between methods doesn't show that they're right.", "quantities": [{"quantity": "the reaction's energy, in eV", "methods_and_checks": ["Plane-wave PAW DFT. rev-vdW-DF2 made the structures and vibrations, from starts that learned potentials proposed, and r²SCAN+rVV10, optB88-vdW and RPBE are single points on those structures. optB88-vdW is close kin to rev-vdW-DF2, so their agreement shows little, and RPBE has no dispersion, so it binds large fragments too weakly. A star marks what is adsorbed. Each fragment is alone in its cell on a clean face, where a film that grows is crowded and rough. Energies are electronic, with no zero-point energy unless they say so. Against 9 binding energies of H, O and small molecules on Ru, Rh and Ir, derived from measurements, the mean absolute error was 0.33 eV (29% of the mean size) in rev-vdW-DF2, 0.49 (43%) in r²SCAN+rVV10, 0.33 (29%) in optB88-vdW and 0.29 (25%) in RPBE. In rev-vdW-DF2, all of them were too strong. RPBE's error is mostly that of NH₃ and two alkanes, which it binds too weakly or not at all. In rev-vdW-DF2, 7 differences between them of over 0.2 eV (0.61 on average) were 25% off, and 100% had the right sign. So rev-vdW-DF2 missed our pass mark (0.2 eV and 25%, with differences under 50% off and 85% right in sign). Trends between faces are barely tested. No measured case had a halogen, a precursor or a large ligand, or was on Mo or a compound."], "members": [{"member": "Cu(111)", "rev-vdW-DF2": 1.9, "r²SCAN+rVV10": 1.96, "optB88-vdW": 1.89, "RPBE": 2.07}, {"member": "Mo(110)", "rev-vdW-DF2": 1.46, "r²SCAN+rVV10": 1.56, "optB88-vdW": 1.47, "RPBE": 1.52}, {"member": "Mo(321)", "rev-vdW-DF2": 0.95, "r²SCAN+rVV10": 1.07, "optB88-vdW": 0.99, "RPBE": 1.03}], "agreement": {"margin": 0.05, "all methods but RPBE": {"on_each_member's_sign": {"agree": 3, "disagree": 0}, "on_each_pair's_order": {"agree": 3, "disagree": 0}}, "all methods": {"on_each_member's_sign": {"agree": 3, "disagree": 0}, "on_each_pair's_order": {"agree": 3, "disagree": 0}}, "r²SCAN+rVV10 against rev-vdW-DF2": {"on_each_member's_sign": {"agree": 3, "disagree": 0}, "on_each_pair's_order": {"agree": 3, "disagree": 0}, "mean_difference": 0.0933, "mean_absolute_difference_as_percent_of_the_mean_size": 6.5, "mean_absolute_difference_in_changes_between_members_as_percent_of_their_mean_size": 6.3}, "optB88-vdW against rev-vdW-DF2": {"on_each_member's_sign": {"agree": 3, "disagree": 0}, "on_each_pair's_order": {"agree": 3, "disagree": 0}, "mean_difference": 0.0133, "mean_absolute_difference_as_percent_of_the_mean_size": 1.4, "mean_absolute_difference_in_changes_between_members_as_percent_of_their_mean_size": 5.3}, "RPBE against rev-vdW-DF2": {"on_each_member's_sign": {"agree": 3, "disagree": 0}, "on_each_pair's_order": {"agree": 3, "disagree": 0}, "mean_difference": 0.103, "mean_absolute_difference_as_percent_of_the_mean_size": 7.2, "mean_absolute_difference_in_changes_between_members_as_percent_of_their_mean_size": 11.6}}}]}